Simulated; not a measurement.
{"formula": "Cu2CdSnTe3S", "space_group": "Cm", "property": "point defect", "of": {"defect": "F on Te's site", "site": ["Te", "4b", 0.1336, 0.25, 0.763]}, "method": {"name": "DD-RSH-CAM supercell at one k-point, with the atoms held where r²SCAN+rVV10 left them after a search in PBEsol, and corrected for its size", "program": "VASP 6.6.1, with our DFT code for the band gap and the permittivities, and pydefect 0.10.1 for the correction", "known_error": "Seventeen donors' levels were 0.19 eV from measured ones on average, but the six deeper than 0.1 eV were 0.4 off and the worst 1.7."}, "notes": ["Those differ slightly, which adds to the error of any difference between the runs, and can by itself fail a check.", "Only the nearest neighbours are listed, so longer bonds may be left out.", "The remaining notes are on the crystal's structure and ground state.", "The ground state's two gaps alone don't show whether spin–orbit coupling has inverted the bands.", "r²SCAN+rVV10 puts Cu's and Ag's filled d levels too high, so such a compound's gap is typically 0.6 to 1.1 eV too narrow, and can close."], "caution": "Some of these results are doubtful; see the notes after them.", "structure": {"cell": {"a": 8.544, "b": 8.569, "c": 7.3, "beta": 125.2}, "sites": [["Cu", "4b", 0, 0.2241, 0], ["Cd", "2a", 0.4687, 0, 0.4588], ["Sn", "2a", 0.0053, 0, 0.4693], ["Te", "2a", 0.6062, 0, 0.1873], ["Te", "4b", 0.1336, 0.25, 0.763], ["S", "2a", 0.101, 0, 0.2046]], "relaxed_in": "r²SCAN+rVV10", "starting_structure": "a calculated one from the Open Quantum Materials Database"}, "values": {"host_band_gap_eV": 0.86}, "ground_state": {"method": "r²SCAN+rVV10", "program": "our DFT code", "energy_above_hull_meV_per_atom": 32, "magnetic_order": "none"}, "notes_on_the_results": {"notes": ["Charges from +1 to −1 were calculated, in a supercell of 48 atoms whose images lie 11.3 Å apart. There, at one mean-value k-point, away from Γ, VASP relaxed twelve defect structures with PBEsol, and then, with r²SCAN+rVV10, the best at each charge that the defect held. A relaxation stops, often at its first step in the second functional, once it is predicted to gain under 4 meV more in the first or 8 meV in the second, and that gain is counted. One that runs out of steps may have up to 50 meV left. The size correction (after Kumagai and Oba) uses a static permittivity of 12.5 to 14.3 by axis, from our DFT code's perturbation theory with r²SCAN. That functional gives this crystal a direct gap of only 0.22 eV, so the permittivity is a rough one, from a coarse k-mesh that avoids the points of high symmetry. Of two sites it is on the one that is lowest at a charge of +1, by 0.20 eV in PBEsol. Its other charges were started only there, and on another site its levels may differ.", "VASP then ran DD-RSH-CAM on three of the defect's structures and on the perfect cell, with the atoms held. Those are the states that were stable in r²SCAN or might become so, and the hybrid hasn't tested any other charge. The valence-band top is the perfect cell's highest level, moved by r²SCAN's step from its k-point to the true top, and the gap of 0.9 eV is DD-RSH-CAM's by our DFT code. These values leave out spin–orbit coupling, which narrows the ground state's gap by 0.08 eV. DD-RSH-CAM's share of exact exchange falls from 100% at short range to 8% at long range, which is the inverse of the crystal's electronic permittivity, and is half way between at 0.4 Å. In our tests DD-RSH-CAM gives Cu₂O its measured gap, but makes those of CuCl, CuBr and CuI 0.5 to 0.8 eV too wide.", "As the Fermi level rises through the gap, the defect's charge seems to go from +1 to −1. (+1/−1) isn't settled: at a charge of 0, not every starting structure settled in the search for a distortion that traps its electron. Whatever that state's energy, the charges +1 and −1 cross 0.67 eV above the valence-band top and 0.20 eV below the conduction-band bottom, so the donor level is at least that deep. The charge of −1 may not be stable at all, since the state at a charge of 0 may lie lower.", "Counting from the valence-band top, the study from r²SCAN+rVV10's energies, in HSE06's gap of 0.7 eV, has (+1/−1) at 0.42 eV. That puts (+1/−1) 0.30 eV below HSE06's conduction-band bottom.", "At a charge of +1, it has 1 Sn at 2.04 Å and 1 Cd at 2.36 Å, where Te had 2 Cu at 2.57 Å, 1 Sn at 2.77 Å and 1 Cd at 2.81 Å (of which 2 Cu are now 3.95 Å away), and lies 1.2 Å off the site. At a charge of −1, it has 1 Cu at 2.05 Å, 1 Cd at 2.23 Å and 1 Sn at 2.90 Å, where Te had 2 Cu at 2.57 Å, 1 Sn at 2.77 Å and 1 Cd at 2.81 Å (of which 1 Cu is now 3.38 Å away), and lies 0.9 Å off the site.", "Not every starting structure settled in the search for a distortion that traps an electron at a charge of +1, so a lower state at a charge of 0 may have been missed.", "These further numbers aren't settled. By DD-RSH-CAM's own states, at +1, 0 and −1, (+1/0) lies 0.08 eV inside the conduction band."]}, "run_times": {"this_property": ["Our DFT code, r²SCAN DFPT permittivity and Born charges with their ground state (8 atoms, 180 k-points, 1,210-point k-mesh for the density and further k-points of its own for the field's response): 5.3 min on 16 vCPUs (AMD EPYC).", "Our DFT code, RPA@r²SCAN dielectric matrix at one q-point with its ground state (8 atoms, 4 k-points, 911 empty bands, 150 eV screening cutoff): 40 s on 16 vCPUs (AMD EPYC).", "Our DFT code, DD-RSH-CAM single point, 2 runs (8 atoms, 75 k-points): 2.2 to 2.6 min each on 16 vCPUs (AMD EPYC).", "Our DFT code, DD-RSH-CAM's screened stand-in single point with band energies, 2 runs (8 atoms, 75 k-points): 3.1 min (bands at 3 k-points) and 4.0 min (bands at 5 k-points) on 16 vCPUs (AMD EPYC).", "Our DFT code, r²SCAN single point, 2 runs (8 atoms): 8 s (45 k-points) and 16 s (180 k-points) on 4 vCPUs (AMD EPYC).", "Our DFT code, r²SCAN single point with band energies (8 atoms, 5×5×5 k-mesh, bands at 172 k-points): 20 s on 16 vCPUs (AMD EPYC).", "Our DFT code, r²SCAN single point with band energies, 2 runs (8 atoms, 5×5×5 k-mesh): 13 s (bands at 10 k-points) and 15 s (bands at 15 k-points) on 4 vCPUs (AMD EPYC).", "Our DFT code, HSE06 single point with band energies, 2 runs (8 atoms, 75 k-points): 96 s (bands at 5 k-points) and 2.2 min (bands at 3 k-points) on 16 vCPUs.", "Our DFT code, HSE06 single point (8 atoms, 75 k-points): 1.9 min on 16 vCPUs (Intel Xeon).", "Our DFT code, r²SCAN single point with band energies (8 atoms, 100 k-points, bands at 4 k-points): 23 s on 4 vCPUs (Intel Xeon 6975P-C).", "Our DFT code, r²SCAN DFPT permittivity and Born charges with their ground state (8 atoms, 45 k-points): 7.6 min on 4 vCPUs (AMD EPYC 9R45).", "Our DFT code, r²SCAN DFPT Γ-point phonons with their ground state (8 atoms, 45 k-points): 41 min on 4 vCPUs (Intel Xeon 6975P-C).", "pydefect, finite-size charge corrections, 18 runs: 2 to 3 s each on 4 vCPUs (AMD EPYC), summing to 44 s.", "Its runs, timed or not, include those on the perfect crystal, and the semilocal search for the defect's structures."]}}